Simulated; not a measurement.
{"material": "amorphous Si₆₀B₂₇N₁₃ at 2.103 g/cm³", "nominal_atomic_percent": {"B": 27.0, "N": 13.0, "Si": 60.0}, "how_its_cells_were_made": "Learned potentials (NEPs) cooled 6 melts of about 100 atoms (starting temperature 2500 to 3500 K) at 5.6 to 31 K/ps, at the stated density. Of several coolings of each, the amorphous one of lowest energy was annealed by the learned potential PET-MAD. The amorphous ones were 6 from NEP89. VASP, in r²SCAN+rVV10 without spin, then relaxed each glass's atoms at 0 K. Springs hindered gas molecules from forming while it was hot. The density is an input. So fast a quench leaves far more dangling bonds than a real film has, and the composition may really crystallise or unmix.", "cell": "Number 4 of 6. One cell's values scatter about the glass's.", "atoms_in_the_cell": {"B": 27, "N": 13, "Si": 60}, "structure": {"method": "A learned potential's quench, last relaxed in r²SCAN+rVV10 by our DFT code.", "cubic_cell_side_angstrom": 11.946, "positions_angstrom": {"B": [[10.25, 1.99, 11.66], [4.37, 3.99, 1.93], [8.69, 4.99, 2.6], [10.01, 5.46, 1.71], [3.81, 6.48, 1.94], [11.11, 2.37, 1.26], [11.87, 2.94, 11.67], [7.06, 6.79, 11.08], [10.51, 9.3, 6.82], [10.51, 0.68, 0.91], [6.73, 3.18, 2.63], [9.43, 8.5, 7.69], [1.73, 5.23, 8.04], [11.01, 5.94, 7.35], [10.96, 10.97, 7.36], [11.87, 1.0, 1.96], [11.06, 0.44, 11.04], [8.49, 6.41, 3.66], [0.57, 5.11, 6.65], [0.31, 0.11, 0.5], [11.35, 2.01, 10.32], [10.8, 5.37, 9.19], [6.6, 8.53, 5.87], [0.75, 6.53, 0.07], [0.94, 1.92, 0.87], [0.79, 1.29, 11.1], [0.09, 4.8, 8.24]], "N": [[5.32, 3.02, 2.39], [6.56, 9.43, 1.63], [6.42, 6.81, 0.45], [7.35, 4.45, 2.33], [8.41, 6.26, 10.91], [4.41, 7.81, 2.09], [6.34, 7.39, 9.93], [4.73, 5.39, 1.98], [8.69, 7.72, 8.49], [9.21, 6.87, 4.84], [7.29, 7.01, 3.07], [6.37, 8.1, 7.06], [6.6, 9.2, 4.66]], "Si": [[8.43, 2.8, 11.2], [9.15, 4.99, 11.87], [3.77, 8.49, 3.64], [5.1, 10.21, 4.7], [11.63, 4.97, 11.23], [8.59, 1.62, 5.55], [6.86, 11.19, 1.39], [7.96, 11.67, 9.37], [9.35, 5.56, 6.09], [0.26, 7.57, 3.81], [11.82, 3.17, 6.51], [7.01, 7.18, 8.32], [7.6, 1.45, 3.45], [9.46, 9.75, 3.04], [5.13, 8.65, 10.34], [11.8, 7.76, 7.24], [5.82, 10.64, 9.19], [2.66, 10.77, 8.48], [0.12, 0.65, 4.0], [5.52, 8.31, 0.8], [4.84, 4.77, 6.35], [2.2, 7.21, 7.66], [1.52, 1.56, 5.88], [7.46, 1.42, 7.66], [7.34, 8.77, 3.08], [1.11, 4.34, 3.09], [9.98, 3.48, 5.04], [6.44, 5.92, 1.95], [5.66, 0.06, 3.26], [10.26, 8.36, 4.9], [1.68, 9.29, 3.01], [10.65, 9.07, 1.05], [1.08, 8.36, 11.13], [8.99, 11.9, 2.12], [10.77, 3.75, 2.71], [1.2, 10.73, 4.71], [10.45, 0.24, 5.8], [0.84, 10.08, 0.87], [5.12, 1.3, 7.1], [6.98, 0.78, 11.35], [4.82, 0.54, 10.45], [8.3, 3.3, 8.77], [9.62, 6.89, 9.78], [0.99, 11.31, 6.97], [1.85, 5.94, 1.54], [3.9, 2.14, 8.91], [3.93, 2.52, 5.48], [11.36, 6.93, 1.64], [7.28, 5.05, 7.35], [10.74, 3.09, 8.7], [2.47, 0.67, 10.03], [2.82, 8.62, 9.49], [4.65, 10.96, 7.13], [10.34, 11.07, 9.49], [4.21, 1.87, 3.2], [3.39, 4.23, 8.11], [10.74, 8.89, 10.57], [3.45, 6.73, 5.53], [1.38, 5.76, 4.93], [2.5, 2.86, 1.91]]}}, "density": {"method": "It's an input.", "g_per_cm3": 2.1}, "pressure": {"method": "The static pressure at that density, in r²SCAN+rVV10 by our DFT code.", "known_error": "It was within 1.5 GPa of VASP's in 19 films. It depends on the quench, and isn't a prediction of a deposited film's stress.", "gpa": -5.1}, "thermal_conductivity": {"method": "Calculated by the harmonic theory of Allen and Feldman, in r²SCAN+rVV10 without spin, by our plane-wave PAW DFT code. That relaxed the cell's atoms again at its volume, to 0.003 eV/Å, and found its force constants by perturbation theory, at 500 eV and the k-point (¼, ¼, ¼). They were interpolated to 4×4×4 wavevectors. The long-ranged forces of the Born charges are left out in this cell, where the filled and empty levels at that k-point, which may be a defect's, lie within 0.5 eV, and the levels there are smeared by 0.05 eV. A mode's diffusivity sums its couplings to the others by the heat flux, and we gave that sum's delta function a Gaussian's standard deviation of 1.3 meV, which is four spacings of the lower half of the modes. The modes have Bose–Einstein statistics, and the structure is frozen at every temperature. Anharmonicity, the long free paths of sound waves, any electrons' heat and a film's interfaces are left out.", "known_error": "It failed its check, and can read far too low. For 17 films of silicon nitride, silicon and carbon at room temperature, it gave a median 0.7 of the measured value, and 0.4 to 1.0 for eight in ten. It told them apart no better than one constant does. Hydrogenated silicon came out at a third of the measured value, and a bulk diamond-like carbon at under a tenth. Three carbon films read 0.8 to 1.5 at room temperature, and 0.4 to 0.9 at 100 K.", "cautions": ["Some of these results are doubtful; see the notes after them."], "at_300_k_w_per_m_k": 0.735, "along_x_y_and_z_at_300_k_w_per_m_k": [0.686, 0.733, 0.788], "by_temperature_w_per_m_k": {"100 K": 0.409, "150 K": 0.559, "200 K": 0.647, "250 K": 0.701, "300 K": 0.735, "400 K": 0.774, "500 K": 0.794, "600 K": 0.805}, "notes_on_the_results": {"cautions": ["In this cell, halving or doubling the Gaussian changes the value at 100 K by 17%."]}}, "notes_on_the_results": {"remarks": ["The cells that count have small voids, as 2% of their volume lies over 2.5 Å from any atom."]}, "run_times": ["r²SCAN+rVV10 relaxation, perturbation theory and Allen–Feldman sums in our DFT code (100 atoms): 605 s on 16 vCPUs (AMD EPYC)."]}